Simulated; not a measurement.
{"formula": "LiCl·2H2O", "space_group": "P2_1/c", "property": "refractive index and optical absorption", "method": {"name": "r²SCAN+rVV10 by independent particles, moved to HSE06's gap, without excitons, local fields, phonons or spin–orbit coupling", "program": "dft", "known_error": "In our tests on 54 crystals with direct gaps over 1.2 eV, it missed the refractive index measured below the gap by 3% on average, while Abbe numbers were about a quarter too high, and absorption near the edge was often only half the measured."}, "notes": ["Local fields would lower the index and the absorption most for light polarised perpendicular to its layers. In our tests on four layered semiconductors, that index less the one within the layers was 0.2 to 0.6 too high, so a large birefringence may be half the real one, and a small one many times too small or of the wrong sign.", "The onsets share the error of HSE06's gap. In our tests on 19 crystals other than halides to which it gave over 6 eV, HSE06 missed the measured gap, mostly an edge of absorption, by 0.65 eV on average, and was usually too narrow.", "The remaining notes are on the crystal's structure and ground state.", "The gap in r²SCAN+rVV10 is typically 20 to 30% too narrow, by our tests."], "structure": {"cell": {"a": 6.054, "b": 9.253, "c": 6, "beta": 114.37}, "sites": [["Li", "4e", 0.0063, 0.1618, 0.4585], ["O", "4e", 0.1883, 0.6935, 0.8154], ["O", "4e", 0.2134, 0.0106, 0.7117], ["H", "4e", 0.2054, 0.5948, 0.765], ["H", "4e", 0.2384, 0.0453, 0.8746], ["H", "4e", 0.3536, 0.7196, 0.9231], ["H", "4e", 0.3742, 0.5156, 0.2239], ["Cl", "4e", 0.289, 0.1267, 0.222]], "relaxed_in": "r²SCAN+rVV10", "starting_structure": "a guess, made by putting other elements into another crystal's structure, and relaxing or resizing it with learned potentials"}, "values": {"refractive_index_at_long_wavelengths": 1.57, "electronic_permittivity": 2.47, "refractive_index_at_589_nm": 1.59, "birefringence_at_long_wavelengths": 0.004, "birefringence_at_589_nm": 0.004, "abbe_number": 59, "onset_of_direct_absorption_at_1_per_μm_eV": 6.85, "onset_above_band_gap_eV": 0.05, "onset_of_direct_absorption_at_10_per_μm_eV": 7.4, "direct_absorption_at_589_nm_per_μm": 0, "efficiency_of_an_ideal_solar_cell_0.5_μm_thick_by_direct_absorption_percent": 0.0}, "ground_state": {"method": "r²SCAN+rVV10", "program": "dft", "energy_above_hull_meV_per_atom": 0, "magnetic_order": "none"}, "notes_on_the_results": {"notes": ["Every transition is moved up by 0.94 eV, which makes the least direct gap 6.80 eV, as in HSE06. That is also its band gap.", "The transition across r²SCAN+rVV10's least direct gap, at Γ, is allowed: its Kane energy 2|p|²/m is 2.19 eV, as a mean over polarisations. Another strong transition lies only 0.11 eV higher, and isn't counted.", "Some polarisation reaches 1 per μm at 6.80 eV, and at 7.09 eV all of them do, a spread of 0.29 eV. The first polarisation lies perpendicular to the ab plane and the last along a, 89° apart.", "Up to 14 eV, the mean ε₂, smoothed by 0.1 eV, has a peak of 3.4 at 12.9 eV."]}, "run_times": {"this_property": ["HSE06 single point with band energies (32 atoms, 18 k-points, bands at 7 k-points): 15 s on 16 vCPUs (Intel Xeon).", "r²SCAN+rVV10 single point with independent-particle optics (32 atoms, 63 k-points, 133 bands, k·p interpolation between the k-points): 18 s on 16 vCPUs (Intel Xeon).", "r²SCAN+rVV10 single point with independent-particle optics (32 atoms, 63 k-points, 1 k-point for the optics, 56 empty bands): 11 s on 16 vCPUs (Intel Xeon).", "Together these used 12 vCPU-minutes."]}}